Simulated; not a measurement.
{"formula": "MnGeSe4", "space_group": "P2/m", "property": "relaxed structure and formation energy", "method": {"name": "r²SCAN+rVV10", "program": "dft", "known_error": "On layered crystals in our tests, it missed measured formation enthalpies by 0.08 eV per atom and volumes by 1.9% on average. Its competing phases and elements may have used one too. Put on one zero, their energies agreed within 0.13 meV per atom in nine of ten, but about one magnetic run in fifty ended in another state."}, "notes": ["A learned potential took the relaxation's first steps, and DFT finished it. No distortion of lower symmetry was looked for, except any that an order of spins or orbitals brings, so the crystal may be unstable against one.", "The hull is built from a list of measured and predicted phases of these elements, in the same method. Most of those were relaxed by a learned potential and then loosely by DFT, which in a few left the potential's cell as it was.", "In our tests the cohesive energies of 22 transition metals missed by 0.4 eV per atom on average, and a compound carries its elements' errors in proportion.", "The states at the Fermi level are averaged over about 0.1 eV.", "A label such as Se1 counts that element's sites, in the structure's order.", "Our list of phases has no other structure of this formula, so none was compared.", "Without a U, r²SCAN+rVV10 can turn an insulating sulfide or selenide with moments into a metal, as r²SCAN did GaV₄S₈ in our tests, though most such metals had no gap in HSE06 either.", "r²SCAN+rVV10 can give a metal moments that are too large, or that the real one lacks, and can choose the wrong order."], "structure": {"cell": {"a": 6.25, "b": 3.55, "c": 6.342, "beta": 109.43}, "sites": [["Mn", "1a", 0, 0, 0], ["Ge", "1e", 0.5, 0.5, 0], ["Se", "2m", 0.2406, 0, 0.758], ["Se", "2n", 0.2403, 0.5, 0.2369]], "relaxed_in": "r²SCAN+rVV10", "before_relaxation": {"source": "a calculated one from the Alexandria database", "space_group": "P2/m", "cell": {"a": 6.345, "b": 3.5, "c": 7.142, "beta": 109.2}, "sites": [["Mn", "1a", 0, 0, 0], ["Ge", "1e", 0.5, 0.5, 0], ["Se", "2m", 0.2305, 0, 0.7811], ["Se", "2n", 0.2402, 0.5, 0.2121]]}}, "values": {"formation_energy_eV_per_atom": -0.427, "energy_above_hull_meV_per_atom": 67, "cohesive_energy_eV_per_atom": 3.48, "band_gap_eV": 0.0, "states_at_fermi_level_per_eV_per_atom": 0.24, "unenhanced_sommerfeld_coefficient_mJ_per_K2_per_mol_of_atoms": 0.56, "density_g_per_cm3": 5.55, "volume_Å3_per_atom": 22.12, "magnetic_order": "antiferromagnetic", "kind_of_order_is_decided_in_this_method": true, "net_moment_μB_per_formula_unit": 0.0, "dimensions_of_bonding": 2, "is_polar": false, "nearest_neighbours_Å": {"Mn–Se": 2.48, "Ge–Se": 2.55}, "neighbours": {"Mn": "6 Se at 2.48 Å [MnSe₆ octahedron]", "Ge": "6 Se at 2.55 Å [GeSe₆ octahedron]", "Se1": "1 Mn at 2.48 Å and 2 Ge at 2.55 Å", "Se2": "2 Mn at 2.48 Å and 1 Ge at 2.55 Å"}, "shortest_distances_of_other_pairs_Å": {"Mn–Mn": 3.55, "Ge–Ge": 3.55, "Mn–Ge": 3.59}, "lowest_mixture_of_other_formulas": [{"formula": "GeSe2", "space_group": "I-42d", "share_of_atoms": 0.5, "formation_energy_eV_per_atom": -0.301, "structure_is_from": "the Materials Project"}, {"formula": "MnSe2", "space_group": "P-3m1", "share_of_atoms": 0.5, "formation_energy_eV_per_atom": -0.685, "structure_is_by_analogy": true}], "energy_above_that_mixture_meV_per_atom": 67}, "notes_on_the_results": {"notes": ["Through its 6 Se, Mn shares edges with 2 Mn and 4 Ge. Through its 6 Se, Ge shares edges with 4 Mn and 2 Ge.", "The strongest bonds, judged by their lengths, form layers, and the shortest contact between those is Se–Se at 3.63 Å.", "The formation energy is relative to antiferromagnetic δ-Mn (lower in r²SCAN+rVV10 than its usual form), diamond Ge and trigonal Se.", "The MnSe₂ in the mixture lies 50 meV per atom below a measured form, which is in space group Pa-3 (COD 1010097).", "Its electrons could fill whole bands, but these overlap the next by at least 0.78 eV."]}, "run_times": {"relaxation_and_ground_state": ["The learned potential PET-OMat, first guess at the structure, which DFT may not use (6 atoms): 12 s on 4 vCPUs (Intel Xeon).", "r²SCAN+rVV10 single point, 7 runs (6 atoms, spin-polarised): from 12 s (72 k-points) to 24 s (240 k-points, light settings) on 4 vCPUs (AMD EPYC), summing to 2.4 min.", "r²SCAN+rVV10 single point, 17 runs (spin-polarised, light settings): from 7 s (6 atoms, 240 k-points) to 19 s (24 atoms, 60 k-points) on 16 vCPUs (AMD EPYC), summing to 3.2 min.", "r²SCAN+rVV10 relaxation, 5 runs (spin-polarised): from 20 s (6 atoms, 300 k-points, 6 steps) to 43 s (6 atoms, 672 k-points, 7 steps) on 16 vCPUs (AMD EPYC), summing to 2.7 min.", "r²SCAN+rVV10 single point with band energies (12 atoms, 336 k-points, bands at 263 k-points, spin-polarised): 48 s on 16 vCPUs (AMD EPYC).", "Together these used 2.0 vCPU-hours."]}}